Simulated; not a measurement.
{"formula": "YCu3P2", "space_group": "C2/m", "property": "orbital make-up of the electronic states", "method": {"name": "r²SCAN, with Löwdin's projections of the states", "program": "our DFT code", "known_error": "In our tests on 61 crystals, our DFT code and VASP agreed within 0.05 eV on a centre and 1 point on a share nine times in ten, but another choice of orbitals often changes a share by 10 to 60% of itself, and typically moves a centre by 0.1 eV, or by 0.3 for an early metal's d and 0.7 for a metal's p."}, "notes": ["Our DFT code projects the states on free atoms' orbitals, made orthogonal by Löwdin's method, and our own script averages over energy, so counts and shares are approximate.", "A shell's centre is the mean energy of the middle 80% of its filled states, over all its element's atoms, and its marks are the means around their 10% and 90% points. Its count includes its share of the bonds, so a formally empty shell has one too.", "Energies are from the Fermi level, and states are counted down to −12 eV, or −17 for Y 4d and P 3p. A shell may have gaps between its marks, so its centre is a mean and needn't be a level. Weight in a distant band can pull a mark far out, and the centre too.", "Densities of states are of both spins, and are converged to about 5%, except beside narrow peaks and in dips. Those at the Fermi level are averaged over about 0.1 eV, so beside a steep edge they take in its tail.", "The rest of the states lies in shells that aren't named, such as most elements' outer s, or in no orbital, as between the atoms. Most metals' empty p shells aren't projected on, so their neighbours' counts and shares take in part of that weight.", "The d shell of Y is wide enough to take in part of the neighbours' states, so its weight in the filled states and at the Fermi level can be too high."], "structure": {"cell": {"a": 14.921, "b": 3.936, "c": 7.393, "beta": 120.34}, "sites": [["Y", "4i", 0.1397, 0, 0.0234], ["Cu", "4i", 0.0756, 0, 0.3842], ["Cu", "4i", 0.3113, 0, 0.5856], ["Cu", "4i", 0.3964, 0, 0.3599], ["P", "4i", 0.2095, 0, 0.7284], ["P", "4i", 0.4941, 0, 0.7774]], "relaxed_in": "r²SCAN", "starting_structure": "a calculated one from the Alexandria database"}, "values": {"filled_shells": {"Y 4d": {"electrons_per_atom": 2.1, "centre_eV": -3.47, "lower_mark_eV": null, "upper_mark_eV": -0.8}, "Cu 3d": {"electrons_per_atom": 9.7, "centre_eV": -3.58, "lower_mark_eV": -5.1, "upper_mark_eV": -2.2}, "P 3p": {"electrons_per_atom": 4.2, "centre_eV": -4.07, "lower_mark_eV": -6.5, "upper_mark_eV": -1.0}}, "states_at_the_fermi_level_per_eV_per_atom": 0.12, "mean_states_per_eV_per_atom_in_ranges_from_the_fermi_level": {"−1.5 to 0 eV": 0.37, "−0.3 to 0 eV": 0.16, "0 to 0.3 eV": 0.11, "0 to 1.5 eV": 0.23}, "shares_at_the_fermi_level_percent": {"P 3p": 34, "Y 4d": 28, "Cu 3d": 19, "the rest": 19}, "states_at_the_fermi_level_per_eV_per_atom_of_its_element": {"Y 4d": 0.21, "Cu 3d": 0.046, "P 3p": 0.13}}, "ground_state": {"method": "r²SCAN", "program": "our DFT code", "energy_above_hull_meV_per_atom": 59, "magnetic_order": "none"}, "notes_on_the_results": {"notes": ["Part of Y 4d lies far down, among the s bands, which pull its lower mark down to −9.4 eV, so that isn't given as a value.", "Within 1.5 eV of the Fermi level the density of states, per eV and atom and averaged over about 0.1 eV, is highest (0.61) at the lower end of that range. Within 1.5 eV of the Fermi level it is lowest (0.11) at +0.35 eV."]}, "run_times": {"this_property": ["Our DFT code, r²SCAN single point with density of states (12 atoms, 600 k-points, 3,240-point k-mesh for the density of states): 3.1 min on 16 vCPUs (Intel Xeon)."]}}